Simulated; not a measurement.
{"formula": "Sn2SiS4", "space_group": "P2_1/c", "property": "refractive index and optical absorption", "method": {"name": "r²SCAN+rVV10 by independent particles, moved to HSE06's gap, without excitons, local fields, phonons or spin–orbit coupling", "program": "dft", "known_error": "In our tests on 54 crystals with direct gaps over 1.2 eV, it missed the refractive index measured below the gap by 3% on average, while Abbe numbers were about a quarter too high, and absorption near the edge was often only half the measured."}, "notes": ["The onsets share the error of HSE06's gap. In our tests on 150 semiconductors to which it gave 1 to 4 eV, HSE06 missed the measured gap by 0.3 eV on average, and was up to about 1 eV too narrow in ionic ones.", "Coordinates of k are in the reciprocal axes of the conventional cell.", "The remaining notes are on the crystal's structure and ground state.", "A crystal with this formula and space group has been made, but this one began from another, predicted structure, and needn't have the same arrangement of atoms.", "The gap in r²SCAN+rVV10 is typically 20 to 30% too narrow, by our tests."], "values": {"refractive_index_at_long_wavelengths": 2.68, "electronic_permittivity": 7.17, "refractive_index_at_589_nm": 2.93, "refractive_index_at_589_nm_by_polarisation": {"along b": 2.83, "nearly perpendicular to the ab plane": 2.91, "at 5° from a": 3.04}, "birefringence_at_long_wavelengths": 0.161, "birefringence_at_589_nm": 0.216, "abbe_number": null, "onset_of_direct_absorption_at_1_per_μm_eV": 2.73, "onset_above_band_gap_eV": 0.22, "onset_of_direct_absorption_at_10_per_μm_eV": 3.02, "direct_absorption_at_589_nm_per_μm": 0, "efficiency_of_an_ideal_solar_cell_0.5_μm_thick_by_direct_absorption_percent": 7.6}, "structure": {"cell": {"a": 8.564, "b": 6.791, "c": 12.802, "beta": 108.9}, "sites": [["Sn", "4e", 0.0582, 0.1588, 0.3745], ["Sn", "4e", 0.4268, 0.6741, 0.1251], ["Si", "4e", 0.2177, 0.2237, 0.6576], ["S", "4e", 0.0416, 0.7198, 0.9281], ["S", "4e", 0.2812, 0.0185, 0.2552], ["S", "4e", 0.2857, 0.5235, 0.2627], ["S", "4e", 0.3498, 0.1984, 0.5421]], "relaxed_in": "r²SCAN+rVV10", "starting_structure": "a guess, made by putting other elements into another crystal's structure, and relaxing or resizing it with learned potentials"}, "ground_state": {"method": "r²SCAN+rVV10", "program": "dft", "energy_above_hull_meV_per_atom": 4, "magnetic_order": "none"}, "notes_on_the_results": {"notes": ["Every transition is moved up by 0.43 eV, which makes the least direct gap 2.57 eV, as in HSE06. The band gap in HSE06 is 2.51 eV, and without phonons nothing is absorbed between the two.", "The transition across r²SCAN+rVV10's least direct gap, at the zone-boundary point k = (0.5, 0, 0), is forbidden or nearly so: its Kane energy 2|p|²/m is under 0.01 eV. The first transition at that point whose mean Kane energy is 1 eV or more lies 0.79 eV higher.", "Some polarisation reaches 1 per μm at 2.70 eV, and at 2.82 eV all of them do, a spread of 0.12 eV. The first polarisation lies along c and the last nearly perpendicular to the bc plane, 84° apart.", "Up to 10 eV, the mean ε₂, smoothed by 0.1 eV, has a peak of 11 at 5.0 eV.", "The mean index rises by 0.2645 from 656 to 486 nm, for an Abbe number of 7.3, which doesn't count, since the crystal absorbs at or near those wavelengths.", "Sunlight (AM1.5G) offers 6.1 mA/cm² above the band gap of 2.51 eV, of which a film 500 nm thick on a mirror, with no reflection at its front, absorbs 3.8 by direct transitions. With only the radiative loss of a perfect absorber with that gap, a film's efficiency would be 7.6%."]}, "run_times": {"this_property": ["HSE06 single point with band energies (28 atoms, 12 k-points, bands at 9 k-points): 32 s on 32 vCPUs (Intel Xeon).", "r²SCAN+rVV10 single point with independent-particle optics (28 atoms, 24 k-points, 240 bands, k·p interpolation between the k-points): 30 s on 16 vCPUs (AMD EPYC).", "r²SCAN+rVV10 single point with independent-particle optics (28 atoms, 24 k-points, 1 k-point for the optics, 49 empty bands): 22 s on 16 vCPUs (AMD EPYC).", "Together these used 31 vCPU-minutes."]}}